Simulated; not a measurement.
{"step": "Ni(CH2CHCH2)(Cp)* → Ni(cyclo[CCHCHCHCH])(CH2CHCH2)* + H*", "covered_by": "N(CH3)2*, 3 in the cell, or 2.6 a nm²", "abbreviations": {"Cp": "cyclopentadienyl, C5H5"}, "face": "NiSi(111)", "about": "Part of a network of reactions for the thermal atomic layer deposition of NiSi on itself. The slab was cut from the crystal at rev-vdW-DF2's lattice (a = 5.156, b = 3.364, c = 5.600 Å), and is 8.2 Å thick, with its lowest 57% of atoms held and Ni and Si outermost. In rev-vdW-DF2 it had the lowest surface energy, by only 1 to 3%, of 39 endings of 9 low-index faces that aren't polar, each in its smallest cell, at chemical potentials midway between those of the film's equilibria with its two neighbouring solids. In rev-vdW-DF2's tests of this slab with Cl, CO and an adatom, a finer k-mesh than the energies' moved an energy of adsorption by up to 0.01 eV (0.8%), a wider cell (where the site was the same) by 0.009 eV (0.7%), and more held layers by 0.03 eV (2.3%), where the percentages are of those energies' mean size.", "method": "Plane-wave PAW DFT in our DFT code. rev-vdW-DF2 made the structures and vibrations, from starts that learned potentials proposed, and r²SCAN+rVV10, optB88-vdW and RPBE are single points on those structures. optB88-vdW is close kin to rev-vdW-DF2, so their agreement shows little. RPBE has no dispersion, so it binds large fragments too weakly, to the slab and to each other. A star marks what is adsorbed. Energies are electronic, with no zero-point energy unless they say so. PET-MAD ran with D3 dispersion. The slab is Ni42Si48, with its lowest 51 atoms held, in a cell of 1.16 nm² by 27.5 Å, with a dipole correction. Its k-mesh is 2×2 shifted for structures and 3×3 shifted for energies, which are extrapolated from a Gaussian smearing of 0.2 eV. Each energy had a search for lower electronic states. rev-vdW-DF2's also tested for a magnet, and the other methods have spin only where it found one. In a bond or a structure the slab's atoms are marked (s) and the layer's (l), and z is from the slab's highest atom under the layer alone. Atoms count as bonded within 1.22 times the sum of their covalent radii plus 0.1 Å, and hollows of different stacking aren't told apart. Wavenumbers are with the slab held still, so by the reduced mass the stretch of a bond to one of its atoms is too low, by up to about half where that atom is much the lighter. The layer is held still too, so the stretch of a heavy atom's bond to one of its light atoms can be several times too low. The layer's copies are spectators, and whatever the equation names is added to them. Every structure has that same count, which stay whole on the slab but are arranged anew, and its energy is taken against the layer alone, as its own search arranged it, which needn't be the lowest way. What is added can squeeze the spectators into the rest of a small cell, which can cost more than on a wide face at this coverage. Only a metal atom that is added, bare or in a complex, may bond to spectators, and not if one of its ligands is their like. Any other bond to one counts as another species, and so as another step. Whether such a layer would form, or last at a process's temperature, isn't tested here. Each reactant and product is at its lowest found, in a cell of its own with the whole layer. But Ni(CH2CHCH2)(Cp)* was sought by landing the free molecule, so a lower form may lie behind a barrier. A path may pass through such a form, and the values still count from the given one.", "the_layer_alone_in_rev-vdW-DF2": {"copies_by_their_bonds": {"N to 1 Si": 3}}, "search": "The learned potential PET-MAD began 18 scans and 40 guesses with the bonds half made, tried tops in 64 further arrangements of the spectators, and refined the lowest. DFT tried 3 of its lowest paths, and a lower one may exist. Moves between sites, of the spectators too, are taken to be faster than the step.", "known_errors": ["Against 15 barriers of small molecules on Ru, Rh, Ir and NiAl, derived from measurements (three are those of functionals that match molecular beams, one of them RPBE), the mean absolute error was 0.41 eV (46% of the mean size) in rev-vdW-DF2, 0.50 (55%) in r²SCAN+rVV10, 0.35 (39%) in optB88-vdW and 0.16 (18%) in RPBE. On average rev-vdW-DF2 put the 7 from the gas 0.56 eV (77%) too low, the 5 splittings on the surface 0.29 eV (31%) too low and the 3 recombinations 0.28 eV (22%) too high. In rev-vdW-DF2, 29 differences between them of over 0.2 eV (0.87 on average) were 58% off, and 86% had the right sign. So rev-vdW-DF2 missed our pass mark (0.2 eV and 25%, with differences under 50% off and 85% right in sign). RPBE met it. Trends between faces are barely tested. No measured case had a halogen, a precursor or a large ligand, or was on Mo or a silicide.", "In all 26 whole reactions that were checked against tabulated enthalpies (of metal halides, carbonyls and RuO₄), all four methods put the way from the gaseous precursor to the film too far uphill, by a mean 1.6 to 1.9 eV a molecule (47% to 57% of the mean size). Their spread doesn't show this error, and how it's shared among the steps is unknown.", "That check is of clean faces. Among spectators only two values were checked, water's binding among O on Ru and CO's barrier to burning among O on Rh (with 0.44 of a layer, against the measured 0.5), and the mean absolute error was 0.18 eV (20% of the mean size) in rev-vdW-DF2, 0.33 (37%) in r²SCAN+rVV10, 0.18 (21%) in optB88-vdW and 0.27 (30%) in RPBE. These are too few for a pass.", "A lower arrangement may exist. A fragment that is no step's reactant has seldom had such a start.", "Of 161 random states and tops on covered faces, a search twice as long from another seed found one lower by over 0.1 eV for 29 (18%), by 1.12 eV at most, and only a higher one for 25. It found one for 1 of the 2 that had none.", "In 14 random cases with no spin in the narrower cells, VASP's r²SCAN+rVV10 gave the saddles' heights over their two ends within 0.008 eV of this program's on average (1.0% of their mean size), and 0.04 eV at worst."], "outcome": "The top is a saddle that was converged on DFT's forces, with a negative curvature along its mode. DFT relaxations from its two sides gave the structures before and after it. Those could stop at 0.05 eV/Å, so either may be a shelf and no true minimum.", "top_above_the_reactants_eV": {"covered": {"rev-vdW-DF2": 1.1, "r²SCAN+rVV10": 1.05, "optB88-vdW": 1.24, "RPBE": 1.35, "range": "0.30 eV, 25% of their mean size (0.19 eV without RPBE)"}, "clean": {"r²SCAN+rVV10": 1.18, "optB88-vdW": 1.17, "RPBE": 1.25}}, "top_above_the_free_molecule_eV": {"covered": {"rev-vdW-DF2": -0.17, "r²SCAN+rVV10": -0.4, "optB88-vdW": -0.22, "RPBE": 2.39, "range": "2.79 eV, 351% of their mean size (0.23 eV without RPBE)", "signs": "differ, but only by RPBE's"}, "clean": {"r²SCAN+rVV10": -0.97, "optB88-vdW": -0.87}}, "rise_of_the_top_from_the_clean_face_eV": {"r²SCAN+rVV10": 0.57, "optB88-vdW": 0.65, "RPBE": 1.71, "signs": "agree"}, "rates": {"about": "By transition-state theory, at kT/h over the highest in free energy of the top and the two sides, with no tunnelling, diffusion or count of equivalent paths. Where two fragments meet, a constant is per site, and is to be multiplied by both coverages. The adsorbate's atoms vibrate harmonically on a rigid slab, with imaginary modes and those under 50 cm⁻¹ raised to that, which understates the entropy of what is loosely bound. They leave out the layer's own vibrations and the entropy of its arrangements. The products apart have no energy here, so no rise to them is counted.", "°C": [200, 300, 400], "forward": {"rev-vdW-DF2_zero_point_change_to_the_top_eV": -0.15, "rev-vdW-DF2_prefactor_over_the_top_at_300_°C_per_s": "1.3e+12", "log10_rate_constant_per_s": {"rev-vdW-DF2": [2.0, 3.8, 5.1], "r²SCAN+rVV10": [2.5, 4.2, 5.5], "optB88-vdW": [0.5, 2.6, 4.0], "RPBE": [-0.7, 1.6, 3.2], "range": [3.2, 2.6, 2.3], "range_without_RPBE": [2.0, 1.6, 1.5]}}, "from_the_gas": {"about": "Of an ideal gas that is trapped at every collision, and then either leaves or takes this step, on 15 sites a nm². It assumes a free way to where the path begins, which may be a ready hole in the layer, so the real chance may be orders of magnitude lower.", "collisions_per_site_and_s_at_10_Pa": [6300.0, 5700.0, 5300.0], "log10_chance_per_collision_if_the_way_in_is_free": {"rev-vdW-DF2": [-3.3, -3.7, -3.9], "r²SCAN+rVV10": [-0.9, -1.7, -2.2], "optB88-vdW": [-2.8, -3.3, -3.5], "RPBE": [-30.6, -26.2, -23.1], "range": [29.7, 24.5, 20.9], "range_without_RPBE": [2.4, 2.0, 1.7]}}}, "in_rev-vdW-DF2": {"apart": {"Ni(CH2CHCH2)(Cp)*": "Ni to 3 Si; C to 1 Si"}, "along_the_path": {"before": {"eV_against_the_top_on_the_structures_mesh": -0.78, "parting_C14–H15_Å": 1.11, "bonded": "Ni to 1 Ni and 3 Si; C to 1 Si"}, "top": {"eV_against_the_top_on_the_structures_mesh": 0.0, "parting_C14–H15_Å": 1.85, "bonded": "Ni to 2 Ni and 3 Si; C to 1 Si; C to 1 Ni; H to 1 Ni and 1 Si"}, "after": {"eV_against_the_top_on_the_structures_mesh": -0.06, "parting_C14–H15_Å": 2.38, "bonded": "Ni to 2 Ni and 3 Si; C to 1 Si; C to 1 Ni; H to 1 Ni and 1 Si"}}, "at_the_top": {"bonds_to_the_slab_Å": {"Ni1–Si(s)": [2.22, 2.35, 2.4], "Ni1–Ni(s)": [2.43, 2.75], "C2–Si(s)": [2.09], "C14–Ni(s)": [2.01], "H15–Ni(s)": [1.55], "H15–Si(s)": [1.8]}, "own_bonds_Å": {"Ni1–C2": 2.31, "Ni1–C5": 2.01, "C2–C5": 1.48, "Ni1–C7": 2.1, "C5–C7": 1.4, "C10–C12": 1.38, "Ni1–C14": 2.08, "C12–C14": 1.47, "C14–C16": 1.46, "C10–C18": 1.45, "C16–C18": 1.38}, "bader_charge_e": -1.14, "bader_charges_e": {"Ni1": 0.05, "C2": -0.48, "C5": -0.12, "C7": -0.12, "C10": -0.07, "C12": -0.07, "C14": -0.31, "C16": -0.07, "C18": -0.07}, "work_function_eV": {"the_layer_alone": 3.89, "with_it": 3.98}, "wavenumbers_cm-1": "577i 68 100 112 150 170 176 194 197 216 229 241 301 331 385 410 555 569 585 628 706 723 743 755 792 823 858 874 892 918 957 973 989 1020 1026 1060 1105 1125 1161 1219 1262 1343 1359 1377 1389 1473 1481 1588 2977 3034 3050 3063 3087 3097 3110 3120 3145", "to_the_nearest_spectators_Å": ["H15–H(l) 1.96", "H3–N(l) 2.15", "H13–N(l) 2.36"], "structure_Å": "Ni1 0.00 0.00 1.06; C2 0.45 2.09 1.93; H3 0.28 3.16 1.71; H4 1.25 1.95 2.67; C5 -0.80 1.39 2.27; H6 -1.74 1.85 1.94; C7 -0.84 0.19 2.98; H8 -1.80 -0.29 3.15; H9 -0.02 -0.13 3.62; C10 1.65 -1.98 3.91; H11 1.42 -2.69 4.70; C12 1.26 -2.06 2.59; H13 0.68 -2.86 2.12; C14 1.70 -0.85 1.89; H15 3.04 -1.48 0.78; C16 2.46 -0.10 2.87; H17 3.01 0.82 2.67; C18 2.40 -0.76 4.08; H19 2.86 -0.43 5.02; Ni(s) 0.07 0.48 -1.66; Si(s) -1.82 0.65 -0.36; Si(s) -0.13 -1.64 -0.44; Ni(s) 2.02 -0.72 -0.09; Si(s) 1.29 1.69 0.06; Si(s) 3.40 -2.67 -0.52; H(l) 4.66 -0.85 1.70; N(l) 1.41 4.99 1.71; N(l) -0.58 -4.82 1.70"}}, "notes": ["Ni(CH2CHCH2)(Cp)* is bound differently on the clean face (Ni to 1 Si; C to 1 Si), so the two faces' values are of unlike states.", "The two faces' tops are bound in unlike ways, so their difference includes a change of path.", "In RPBE the reactant lies above the free molecule at this structure, so barriers and rates from that state mean little there."], "doubts": ["The barrier to getting through the layer from the gas has no estimate here, and may be what limits this step."], "run_times": ["a search for a fragment's layers with the learned potential PET-MAD (162 atoms): 6,460 s on 16 vCPUs (AMD EPYC).", "anneals by molecular dynamics, and relaxations with a learned potential, and not DFT (117 atoms): 95 s on one shared H100.", "relaxations with a learned potential, and not DFT (117 atoms): 3 s on one shared H100.", "rev-vdW-DF2 relaxation of a slab in our DFT code, 5 runs (117 atoms): 111 to 395 s each on 16 vCPUs (AMD EPYC, Intel Xeon).", "rev-vdW-DF2 single point on a slab in our DFT code, with a search for lower electronic states, 4 runs (117 to 136 atoms): 119 to 408 s each on 16 vCPUs (AMD EPYC, Intel Xeon).", "a search for a fragment's poses with the learned potential PET-MAD (109 atoms): 1,691 s on 16 vCPUs (AMD EPYC).", "a search for a step's saddles with the learned potential PET-MAD, 2 runs (109 to 136 atoms): 1,574 to 6,131 s each on 16 vCPUs (AMD EPYC).", "a search for a fragment's poses among spectators with the learned potential PET-MAD (136 atoms): 1,820 s on 16 vCPUs (Intel Xeon).", "rev-vdW-DF2 search for a saddle and its ends in our DFT code, with the learned potential PET-MAD choosing the steps (136 atoms): 1,211 s on 16 vCPUs (AMD EPYC).", "r²SCAN+rVV10 single point on a slab in our DFT code, with a search for lower electronic states, 2 runs (117 to 136 atoms): 160 to 408 s each on 16 vCPUs (AMD EPYC, Intel Xeon).", "optB88-vdW single point on a slab in our DFT code, with a search for lower electronic states, 2 runs (117 to 136 atoms): 54 to 71 s each on 16 vCPUs (AMD EPYC).", "RPBE single point on a slab in our DFT code, with a search for lower electronic states, 2 runs (117 to 136 atoms): 42 to 186 s each on 16 vCPUs (AMD EPYC, Intel Xeon).", "rev-vdW-DF2 force constants of an adsorbate by finite differences in our DFT code, 4 runs (136 atoms): 508 to 932 s each on 16 vCPUs (AMD EPYC, Intel Xeon)."]}